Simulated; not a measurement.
{"formula": "BaSi7P10", "space_group": "P1", "property": "refractive index and optical absorption", "method": {"name": "r²SCAN by independent particles, moved to HSE06's gap, without excitons, local fields, phonons or spin–orbit coupling", "program": "dft", "known_error": "In our tests on 54 crystals with direct gaps over 1.2 eV, it missed the refractive index measured below the gap by 3% on average, while Abbe numbers were about a quarter too high, and absorption near the edge was often only half the measured."}, "notes": ["The onsets share the error of HSE06's gap. In our tests on 150 semiconductors to which it gave 1 to 4 eV, HSE06 missed the measured gap by 0.3 eV on average, and was up to about 1 eV too narrow in ionic ones.", "Coordinates of k are in the reciprocal axes of the conventional cell."], "caution": "Some of these results are doubtful; see the notes after them.", "values": {"refractive_index_at_long_wavelengths": 3.14, "electronic_permittivity": 9.88, "refractive_index_at_589_nm": 3.57, "refractive_index_at_589_nm_by_polarisation": {"nearly perpendicular to the bc plane": 3.5, "at 32° from c": 3.59, "at 15° from b": 3.63}, "birefringence_at_long_wavelengths": 0.08, "birefringence_at_589_nm": 0.13, "abbe_number": null, "onset_of_direct_absorption_at_1_per_μm_eV": 1.68, "onset_above_band_gap_eV": 0.31, "onset_of_direct_absorption_at_10_per_μm_eV": 2.59, "direct_absorption_at_589_nm_per_μm": 4.1, "efficiency_of_an_ideal_solar_cell_0.5_μm_thick_by_direct_absorption_percent": 22.9}, "structure": {"cell": {"a": 6.217, "b": 8.159, "c": 8.205, "alpha": 106.81, "beta": 98.77, "gamma": 105.33}, "sites": [["Ba", "1a", -0.0025, 0.0012, 0.0006], ["Si", "1a", 0.0407, 0.825, 0.4482], ["Si", "1a", 0.2354, 0.586, 0.0877], ["Si", "1a", 0.4146, 0.2988, 0.7393], ["Si", "1a", 0.486, 0.6426, 0.5235], ["Si", "1a", 0.5692, 0.0114, 0.3635], ["Si", "1a", 0.665, 0.3833, 0.1721], ["Si", "1a", 0.9462, 0.4647, 0.6196], ["P", "1a", 0.1007, 0.3567, 0.818], ["P", "1a", 0.2089, 0.7265, 0.6458], ["P", "1a", 0.2783, 0.0919, 0.4573], ["P", "1a", 0.3527, 0.4328, 0.2534], ["P", "1a", 0.4492, 0.8454, 0.0838], ["P", "1a", 0.543, 0.1677, 0.9135], ["P", "1a", 0.6659, 0.5542, 0.7262], ["P", "1a", 0.7555, 0.9069, 0.5577], ["P", "1a", 0.8351, 0.2551, 0.3487], ["P", "1a", 0.9176, 0.6392, 0.1659]], "relaxed_in": "r²SCAN", "starting_structure": "a calculated one from the Open Quantum Materials Database"}, "ground_state": {"method": "r²SCAN", "program": "dft", "energy_above_hull_meV_per_atom": 0, "magnetic_order": "none"}, "notes_on_the_results": {"notes": ["Every transition is moved up by 0.37 eV, which makes the least direct gap 1.49 eV, as in HSE06. The band gap in HSE06 is 1.38 eV, and without phonons nothing is absorbed between the two.", "The transition across r²SCAN's least direct gap, at the zone-boundary point k = (0.5, −0.5, 0.5), is weak: its Kane energy 2|p|²/m is 0.15 eV, as a mean over polarisations. The first transition at that point whose mean Kane energy is 1 eV or more lies 1.20 eV higher.", "Some polarisation reaches 1 per μm at 1.63 eV, and at 1.85 eV all of them do, a spread of 0.23 eV.", "Up to 8 eV, the mean ε₂, smoothed, has a peak of 18 at 5.6 eV.", "Light of 589 nm lies above the direct gap, so the index there is the real part of a complex one, which we haven't tested and which can change fast with the wavelength. The mean index rises by 0.2474 from 656 to 486 nm, for an Abbe number of 10.4, which doesn't count, since the crystal absorbs at or near those wavelengths.", "Sunlight (AM1.5G) offers 33.8 mA/cm² above the band gap of 1.38 eV, of which a film 500 nm thick on a mirror, with no reflection at its front, absorbs 23.2. With only the radiative loss of a perfect absorber with that gap, a film's efficiency would be 22.9%.", "The remaining notes are on the crystal's structure and ground state.", "At its size, the gap in r²SCAN is typically 20 to 40% too narrow, by our tests, and can be under half the real one."]}, "run_times": {"this_property": ["HSE06 single point with band energies (18 atoms, 45 k-points, bands at 5 k-points): 2.4 min on 32 vCPUs (AMD EPYC).", "r²SCAN single point with independent-particle optics, 2 runs (18 atoms, 48 k-points): 16 s (1 k-point for the optics, 31 empty bands) and 3.8 min (76 empty bands) on 16 vCPUs.", "Together these used 2.4 vCPU-hours."]}}